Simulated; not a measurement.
{"formula": "Ba2Mg15In2", "space_group": "R-3m", "property": "Bader charges", "method": {"name": "r²SCAN, with Bader's analysis of the density", "program": "our DFT code", "known_error": "In our tests on over 100 crystals, our DFT code's and VASP's mean charges of an element differed by 0.01 e in the median, and by about 0.3 e at most, in perchlorates, where our DFT code's match a calculation with all the electrons."}, "notes": ["A Bader charge is not an oxidation state: in a salt it's usually smaller, and in an alloy it also counts how the atoms share the space.", "Our own script averages the atoms' charges, and gives any maximum of the density on a bond between two like atoms of a non-metal or metalloid to those atoms.", "Electrons between the atoms, as in an electride, count as an atom's unless the density has a maximum there."], "caution": "Some of these results are doubtful; see the notes after them.", "structure": {"cell": {"a": 10.566, "c": 15.468}, "sites": [["Ba", "6c", 0, 0, 0.3338], ["Mg", "9d", 0.5, 0, 0.5], ["Mg", "18f", 0.2932, 0, 0], ["Mg", "18h", 0.1669, 0.8331, 0.4892], ["In", "6c", 0, 0, 0.0981]], "relaxed_in": "r²SCAN", "starting_structure": "a calculated one from the Alexandria database"}, "values": {"mean_charges_e": {"Ba": 1.06, "Mg": null, "In": -1.65}, "mean_basin_volumes_Å3": {"Ba": 31.8, "Mg": 21.7, "In": 42.5}, "electrons_outside_the_atoms_per_formula_unit": null}, "ground_state": {"method": "r²SCAN", "program": "our DFT code", "energy_above_hull_meV_per_atom": 18, "magnetic_order": "none"}, "notes_on_the_results": {"notes": ["The density has maxima away from the nuclei, whose 2.28 electrons per formula unit belong to no atom.", "Some are so faint that a small change of the density could remove them. Mg has +0.23 e with them and about +0.08 without, so its charge is not settled.", "The basins leave out 5% of the cell, where the density is under 0.001 electrons per bohr³ or belongs to no atom."]}, "run_times": {"this_property": ["Our DFT code, r²SCAN single point with Bader charges (19 atoms, 200 k-points): 37 s on 16 vCPUs (AMD EPYC)."]}}